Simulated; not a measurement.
{"formula": "Ca2CdSnCl8", "space_group": "P2/m", "property": "effective masses", "method": {"name": "r²SCAN+rVV10 without spin–orbit coupling or phonons, as the bare bands' conductivity masses, averaged over each edge's carriers at 300 K", "program": "The DFT code and BoltzTraP2 26.3.1", "known_error": "In our tests against HSE06 with spin–orbit coupling, r²SCAN's mean masses were 8% off for the electrons of 12 semiconductors and 13% off for the holes of nine, which were mostly too light."}, "notes": ["A carrier's mass is the harmonic mean over directions.", "The distance to the next band is the least at one k-point, among the states within 0.1 eV of the edge.", "Spin–orbit coupling on its heavy atoms can change the masses markedly.", "Coordinates of k are in the reciprocal axes of the conventional cell.", "The remaining notes are on the crystal's structure and ground state.", "The gap of a halide in r²SCAN+rVV10 is typically 25 to 35% too narrow, by our tests."], "structure": {"cell": {"a": 6.145, "b": 8.269, "c": 6.436, "beta": 89.96}, "sites": [["Ca", "2i", 0, 0.2433, 0], ["Cd", "1g", 0.5, 0, 0.5], ["Sn", "1h", 0.5, 0.5, 0.5], ["Cl", "2m", 0.2463, 0, 0.1635], ["Cl", "2n", 0.2356, 0.5, 0.1443], ["Cl", "4o", 0.2597, 0.233, 0.6549]], "relaxed_in": "r²SCAN+rVV10", "starting_structure": "a calculated one from the Alexandria database"}, "values": {"electron_mass_mₑ": 1.4, "electron_masses_by_direction_mₑ": {"along b": 0.77, "at 16° from the normal to the ab plane": 1.8, "at 16° from a": 3.3}, "electron_density_of_states_mass_mₑ": 3.2, "effective_density_of_conduction_states_at_300_K_per_cm3": 1.4e+20, "conduction_bottom_at": "near k = (0.08, 0, −0.17)", "distance_to_the_next_conduction_band_eV": 0.01, "hole_mass_mₑ": 1.3, "hole_masses_by_direction_mₑ": {"at 4° from [101]": 0.72, "along b": 1.3, "at 6° from [10−1]": 7.7}, "hole_density_of_states_mass_mₑ": 1.8, "effective_density_of_valence_states_at_300_K_per_cm3": 5.9e+19, "valence_top_at": "zone-boundary point k = (0.5, 0.5, 0)", "distance_to_the_next_valence_band_eV": 1.43}, "ground_state": {"method": "r²SCAN+rVV10", "program": "dft", "energy_above_hull_meV_per_atom": 35, "magnetic_order": "none"}, "run_times": {"this_property": ["r²SCAN+rVV10 single point with band energies, 6 runs (12 atoms, 36 k-points): from 9 s to 20 s (both of those: bands at 320 k-points) on 16 vCPUs, summing to 79 s.", "r²SCAN+rVV10 single point with band energies (12 atoms, 36 k-points, bands at 1 k-point): 11 s on 4 vCPUs (Intel Xeon).", "BoltzTraP2, band interpolation and Boltzmann transport (12 atoms, 3 bands, 664 irreducible k-points): 19 s on 4 vCPUs (AMD EPYC).", "Together these used 23 vCPU-minutes."]}}